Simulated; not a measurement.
{"formula": "ScTe2", "space_group": "C2/m", "property": "Bader charges", "method": {"name": "r²SCAN+rVV10, with Bader's analysis of the density", "program": "our DFT code", "known_error": "In our tests on over 100 crystals, our DFT code's and VASP's mean charges of an element differed by 0.01 e in the median, and by about 0.3 e at most, in perchlorates, where our DFT code's match a calculation with all the electrons."}, "notes": ["Sites are numbered by element in the order of the structure's list, and are given only where an element's atoms differ by 0.05 e or more.", "A Bader charge is not an oxidation state: in a salt it's usually smaller, and in an alloy it also counts how the atoms share the space.", "Our own script averages the atoms' charges, and gives any maximum of the density on a bond between two like atoms of a non-metal or metalloid to those atoms.", "Electrons between the atoms, as in an electride, count as an atom's unless the density has a maximum there.", "The values leave out spin–orbit coupling."], "values": {"mean_charges_e": {"Sc": 1.62, "Te": -0.81}, "charges_of_unlike_sites_e": {"Te1": -0.56, "Te2": -1.05}, "mean_basin_volumes_Å3": {"Sc": 11.9, "Te": 33.7}}, "structure": {"cell": {"a": 10.729, "b": 3.954, "c": 8.73, "beta": 120.95}, "sites": [["Sc", "4i", 0.1619, 0, 0.1921], ["Te", "4i", 0.1426, 0, 0.5339], ["Te", "4i", 0.4116, 0, 0.1095]], "relaxed_in": "r²SCAN+rVV10", "starting_structure": "a calculated one from the Alexandria database"}, "ground_state": {"method": "r²SCAN+rVV10", "program": "our DFT code", "energy_above_hull_meV_per_atom": 80, "magnetic_order": "none"}, "notes_on_the_results": {"notes": ["The remaining notes are on the crystal's structure and ground state.", "Another structure of this formula, one from Alexandria in space group Immm, lies 24 meV per atom below the crystal."]}, "run_times": {"this_property": ["Our DFT code, r²SCAN+rVV10 single point with Bader charges (6 atoms, 640 k-points): 13 s on 16 vCPUs (AMD EPYC)."]}}